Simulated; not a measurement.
{"formula": "KHgCrF6", "space_group": "P-31c", "property": "relaxed structure and formation energy", "method": {"name": "r²SCAN+U (U = 1 eV on Cr)", "program": "dft", "known_error": "On oxides and halides with a U in our tests, it missed measured formation enthalpies by 0.03 eV per atom and volumes by 1% on average. Its competing phases and elements may have used any of our builds. Put on one zero, their energies agreed within 0.13 meV per atom in nine of ten, but about one magnetic run in fifty ended in another state."}, "notes": ["A learned potential took the relaxation's first steps, and DFT finished it. No distortion of lower symmetry was looked for, except any that an order of spins or orbitals brings, so the crystal may be unstable against one.", "The values with spin–orbit coupling rest on a further run, with no atom moved and the spins started along c. All the others leave it out.", "The hull is built from a list of measured and predicted phases of these elements, in the same method. Most of those were relaxed by a learned potential and then loosely by DFT, which in a few left the potential's cell as it was.", "The energies of the metals with a U, and of O₂, F₂ and Cl₂, each have a shift that is fitted to measured formation enthalpies.", "In our tests on fluorides of Cr and Co, the method favoured the metal's higher valence by about 0.2 eV per metal atom, which bears on the energy above the hull.", "The formation energy is relative to bcc K, solid Hg, Cr's fitted energy and F₂'s fitted energy.", "Our list of phases has no other structure of this formula, so none was compared.", "Its gap is called direct or indirect in the zone of the magnetic cell, which is twice as large as the crystal's primitive cell and folds its bands.", "In our tests on five chlorides and bromides, the gap in r²SCAN with a U was up to 1.5 eV too narrow. We have tested no fluoride, whose gap may be several eV too narrow.", "r²SCAN+U can choose the wrong magnetic order, or give one to a crystal that really has none."], "structure": {"cell": {"a": 5.745, "c": 10.56}, "sites": [["K", "2b", 0, 0, 0], ["Hg", "2c", "1/3", "2/3", 0.25], ["Cr", "2d", "2/3", "1/3", 0.25], ["F", "12i", 0.0514, 0.396, 0.6485]], "relaxed_in": "r²SCAN+U (U = 1 eV on Cr)", "before_relaxation": {"source": "a calculated one from the Alexandria database", "space_group": "P-31c", "cell": {"a": 5.865, "c": 10.514}, "sites": [["K", "2b", 0, 0, 0], ["Hg", "2c", "1/3", "2/3", 0.25], ["Cr", "2d", "2/3", "1/3", 0.25], ["F", "12i", 0.0502, 0.3964, 0.6467]]}}, "values": {"formation_energy_eV_per_atom": -2.596, "energy_above_hull_meV_per_atom": 22, "band_gap_eV": 2.53, "gap_is_direct": false, "least_direct_gap_eV": 2.58, "density_g_per_cm3": 4.46, "volume_Å3_per_atom": 16.77, "magnetic_order": "antiferromagnetic", "kind_of_order_is_decided_in_this_method": true, "net_moment_μB_per_formula_unit": 0.0, "formation_energy_with_spin_orbit_eV_per_atom": -2.589, "band_gap_with_spin_orbit_eV": 2.53, "dimensions_of_bonding": 3, "is_polar": false, "nearest_neighbours_Å": {"Cr–F": 1.92, "Hg–F": 2.32, "K–F": 2.65}, "neighbours": {"K": "6 F at 2.65 Å [KF₆ octahedron]", "Hg": "6 F at 2.32 Å", "Cr": "6 F at 1.92 Å [CrF₆ octahedron]", "F": "1 Cr at 1.92 Å, 1 Hg at 2.32 Å (Cr–F–Hg 103°) and 1 K at 2.65 Å"}, "shortest_distances_of_other_pairs_Å": {"Hg–Cr": 3.32}, "lowest_mixture_of_other_formulas": [{"formula": "KCrF4", "space_group": "Pnma", "share_of_atoms": 0.667, "formation_energy_eV_per_atom": -3.113, "structure_is_from": "the Materials Project"}, {"formula": "HgF2", "space_group": "Fm-3m", "share_of_atoms": 0.333, "formation_energy_eV_per_atom": -1.628, "structure_is_from": "the Materials Project"}], "energy_above_that_mixture_meV_per_atom": 22}, "notes_on_the_results": {"notes": ["Through its 6 F, Hg shares edges with 3 Cr. Through its 6 F, Cr shares edges with 3 Hg. That count leaves out K.", "Occupations of the d shells' natural orbitals, out of 1 for each spin, with U = 1 eV on Cr: Cr, majority 0.97 × 3, 0.24 × 2 and minority 0.20 × 2, 0.09 × 2, 0.08."]}, "run_times": {"relaxation_and_ground_state": ["The learned potential PET-OMat, first guess at the structure, which DFT may not use (18 atoms): 10 s on 4 vCPUs (Intel Xeon).", "r²SCAN+U single point, 5 runs (18 atoms): from 14 s (48 k-points, spin-polarised, light settings) to 28 s (48 k-points, spin-polarised) on 4 vCPUs (Intel Xeon), summing to 1.8 min.", "r²SCAN+U single point, 7 runs (spin-polarised): from 8 s (18 atoms, 196 k-points) to 69 s (36 atoms, 96 k-points) on 16 vCPUs, summing to 2.8 min.", "r²SCAN+U relaxation (18 atoms, 48 k-points, spin-polarised, 7 steps): 9 s on 16 vCPUs (Intel Xeon).", "r²SCAN+U single point with band energies, 3 runs (36 atoms, spin-polarised): from 24 s (12 k-points, bands at 14 k-points) to 2.5 min (96 k-points, bands at 68 k-points) on 16 vCPUs (Intel Xeon), summing to 3.9 min.", "r²SCAN+U+SOC single point with band energies (36 atoms, 12 k-points, bands at 14 k-points): 1.8 min on 16 vCPUs (Intel Xeon).", "Together these used 2.4 vCPU-hours."]}}